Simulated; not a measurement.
{"formula": "Ca5Co2N6", "space_group": "C2/c", "property": "magnetic ground state among collinear orders", "method": {"name": "r²SCAN", "program": "dft", "known_error": "On insulators without a U in our tests, it told rightly whether a magnet has a net moment or is an antiferromagnet in 124 of 135, missed measured ordered moments by 0.4 μB on average, and gave an order to 9 of 22 that really have none. Its competing phases and elements may have used any of our builds. Put on one zero, their energies agreed within 0.13 meV per atom in nine of ten, but about one magnetic run in fifty ended in another state."}, "notes": ["The moments are spins alone, and a site's is that within a sphere whose radius is about 0.4 of its atom's shortest bond.", "A label such as N1 counts that element's sites, in the structure's order."], "caution": "Some of these results are doubtful; see the notes after them.", "values": {"magnetic_order": "antiferromagnetic", "kind_of_order_is_decided_in_this_method": true, "net_moment_μB_per_formula_unit": 0.0, "site_moments_μB": {"Co": [2.19, -2.19], "N1": [0.3, -0.3], "N2": [0.28, -0.28]}, "list_of_orders": [{"order": "the ground state's order (spins opposed in all of the Co–Co pairs at 2.31 Å, all at 4.96 Å, none at 5.41 Å, none at 5.53 Å and all at 5.58 Å)", "energy_meV_per_magnetic_atom": -207}, {"order": "spins opposed in all of the Co–Co pairs at 2.31 Å, all at 4.96 Å, all at 5.41 Å, all at 5.53 Å and all at 5.58 Å", "energy_meV_per_magnetic_atom": -207}, {"order": "spins opposed in all of the Co–Co pairs at 2.31 Å, none at 4.96 Å, half at 5.41 Å, half at 5.53 Å and all at 5.58 Å", "energy_meV_per_magnetic_atom": -203}, {"order": "spins opposed in all of the Co–Co pairs at 2.31 Å, all at 4.96 Å, none at 5.41 Å, all at 5.53 Å and none at 5.58 Å", "energy_meV_per_magnetic_atom": -180}, {"order": "parallel spins", "energy_meV_per_magnetic_atom": 0}]}, "structure": {"cell": {"a": 9.979, "b": 6.065, "c": 12.632, "beta": 102.53}, "sites": [["Ca", "4e", 0, 0.133, 0.25], ["Ca", "8f", 0.0672, 0.2418, 1.0007], ["Ca", "8f", 0.158, 0.3928, 0.7247], ["Co", "8f", 0.2233, 0.3693, 0.427], ["N", "8f", 0.049, 0.4624, 0.3719], ["N", "8f", 0.1427, 0.0337, 0.6451], ["N", "8f", 0.2214, 0.0556, 0.4269]], "relaxed_in": "r²SCAN", "starting_structure": "a calculated one from the Materials Project"}, "ground_state": {"method": "r²SCAN", "program": "dft", "energy_above_hull_meV_per_atom": 83}, "notes_on_the_results": {"notes": ["By their coarse meshes of k-points, the list's energies can be several meV off.", "Spins are opposed in all of the Co–Co pairs at 2.31 Å. The spins form alternating (120) layers, 1.4 Å apart.", "This is the lowest state found from 25 collinear starts. The list's distances and energies, per Co, are from rougher runs with fewer k-points, on one structure close to the final one. With the two compared states relaxed and with the full k-points, this state lies 182 meV per Co below parallel spins. The list leaves out further states, from −180 up. In the list, the state at 0 is a metal.", "Without a U, the gap in r²SCAN of a compound with moments on an open d shell can be several times too narrow."]}}